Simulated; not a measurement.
{"formula": "C8H7CoN3O2S2", "space_group": "P-1", "property": "magnetic ground state among collinear orders", "method": {"name": "r²SCAN+rVV10", "program": "dft", "known_error": "On insulators without a U in our tests, it told rightly whether a magnet has a net moment or is an antiferromagnet in 124 of 135, missed measured ordered moments by 0.4 μB on average, and gave an order to 9 of 22 that really have none. Its competing phases and elements may have used one too. Put on one zero, their energies agreed within 0.13 meV per atom in nine of ten, but about one magnetic run in fifty ended in another state."}, "notes": ["The moments are spins alone, and a site's is that within a sphere whose radius is about 0.4 of its atom's shortest bond.", "A label such as N3 counts that element's sites, in the structure's order.", "Without a U, the gap in r²SCAN+rVV10 of a compound with moments on an open d shell can be several times too narrow."], "caution": "Some of these results are doubtful; see the notes after them.", "structure": {"cell": {"a": 7.373, "b": 8.242, "c": 10.074, "alpha": 71.74, "beta": 68.83, "gamma": 79.08}, "sites": [["Co", "2i", 0.1284, 0.1559, -0.0073], ["C", "2i", 0.0498, 0.8188, 0.3508], ["C", "2i", 0.1137, 0.7024, 0.4588], ["C", "2i", 0.1697, 0.5455, 0.8504], ["C", "2i", 0.2402, 0.5597, 0.426], ["C", "2i", 0.2376, 0.6666, 0.1767], ["C", "2i", 0.3068, 0.5457, 0.281], ["C", "2i", 0.405, 0.2926, 0.5122], ["C", "2i", 0.4779, 0.0499, 0.1418], ["O", "2i", 0.0313, 0.9094, 0.1147], ["O", "2i", 0.2856, 0.4456, 0.5387], ["N", "2i", 0.1083, 0.7972, 0.2134], ["N", "2i", 0.1567, 0.3983, 0.8777], ["N", "2i", 0.3794, 1.0422, 0.8831], ["H", "2i", 0.0637, 0.7184, 0.5696], ["H", "2i", 0.0503, 0.0694, 0.6337], ["H", "2i", 0.2777, 0.6639, 0.0629], ["H", "2i", 0.3415, 0.2277, 0.462], ["H", "2i", 0.4082, 0.4412, 0.2479], ["H", "2i", 0.4486, 0.6765, 0.5611], ["H", "2i", 0.4082, 0.2129, 0.6203], ["S", "2i", 0.1907, 0.7494, 0.8167], ["S", "2i", 0.2792, 0.1793, 0.1731]], "relaxed_in": "r²SCAN+rVV10", "starting_structure": "a measured one from the Crystallography Open Database"}, "values": {"magnetic_order": "antiferromagnetic", "kind_of_order_is_decided_in_this_method": true, "net_moment_μB_per_formula_unit": 0.0, "site_moments_μB": {"Co": [2.46, -2.46], "N3": [0.03, -0.03]}, "list_of_orders": [{"order": "spins opposed in all of the Co–Co pairs at 3.39 Å, none at 5.64 Å, none at 5.66 Å and all at 9.28 Å", "energy_meV_per_magnetic_atom": -8.0}, {"order": "the ground state's order (spins opposed in all of the Co–Co pairs at 3.39 Å, none at 5.64 Å, none at 5.66 Å and none at 9.28 Å)", "energy_meV_per_magnetic_atom": -8.0}, {"order": "spins opposed in all of the Co–Co pairs at 3.39 Å, none at 5.64 Å, all at 5.66 Å and all at 9.28 Å", "energy_meV_per_magnetic_atom": -7.8}, {"order": "spins opposed in all of the Co–Co pairs at 3.39 Å, all at 5.64 Å, none at 5.66 Å and none at 9.28 Å", "energy_meV_per_magnetic_atom": -7.7}, {"order": "parallel spins", "energy_meV_per_magnetic_atom": 0}]}, "ground_state": {"method": "r²SCAN+rVV10", "program": "dft", "energy_above_hull_meV_per_atom": 362}, "notes_on_the_results": {"notes": ["By their coarse meshes of k-points, the list's energies can be several meV off.", "The crystal's relaxation moved far from the starting structure.", "Its volume ends 6% smaller and its cell's a ends 6% shorter than in the measured structure from which it began. The calculation leaves out thermal and zero-point expansion.", "Spins are opposed in all of the Co–Co pairs at 3.41 Å. The spins form (111) layers 2.6 to 3.3 Å apart, two up and two down.", "This is the lowest state found from 22 collinear starts. The list's distances and energies, per Co, are from rougher runs with fewer k-points, on the structure relaxed from parallel spins. With the two compared states relaxed and with the full k-points, this state lies 8.7 meV per Co below parallel spins. The list leaves out further states, from −7.7 up."]}}